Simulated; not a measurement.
{"material": "amorphous Bi₃₅Ti₂₄Al₁₀Te₃₁ oxide", "family": "optical oxide films and glasses", "design": {"base": "Bi", "second": "Ti", "second_percent": 24, "third": "Te", "third_percent": 31, "fourth": "Al", "fourth_percent": 10}, "nominal_atomic_percent": {"Al": 3.6, "Bi": 12.61, "O": 63.96, "Te": 11.17, "Ti": 8.65}, "method": "One cell of this glass, which learned potentials quenched from the melt and DFT then relaxed. One cell's values scatter about the glass's. Springs kept the hot anions from pairing. So fast a quench leaves more disorder than a real glass has, and the composition may really crystallise or unmix. VASP then calculated the cells in r²SCAN+rVV10 at one k-point, without spin. A cell counts as relaxed if no force is over 0.15 eV/Å. A learned potential proposes how the ions follow a strain or a field, and directions in which it slides are pinned. That can leave one cell's modulus a fifth too high. The moduli are Voigt's averages, an upper bound. Neighbours are counted within 1.32 times the cation's usual distance to its three nearest anions, and their means are over the cations. The mean bond length averages each kind of bond's median. The formation energy is from the elements' crystals and molecules, whose runs had their own cutoff and k-meshes, with no correction. The electrons' responses are plain r²SCAN's. The spectrum is of independent electrons on a finer mesh, with the empty bands raised by HSE06's shift. Tauc's line is fitted where α is 30,000 to 200,000 per cm, and no gap is given where it ends well below the cells' lowest transitions. The index is at 633 nm, from ε∞ in a finite field, with that spectrum's dispersion.", "check_against_measurements": {"summary": "Against measurements on dense films and bulk glasses of oxides and oxynitrides, this method's mean error, and its root-mean-square error in a change, were: density 1% low and 5% (45 cases); Young's modulus 18% low and 21% (29 cases); index 1% high and 3% (34 cases); dielectric constant κ 3% low and 37% (76 cases); Tauc gap 13% low and 23% (31 cases, and 1 with no value). Over amorphous materials of all sorts, they were 1% high and 2% for 50 bond lengths, and 1% high and 13% for 53 coordination numbers. No formation energy or thermal conductivity was compared.", "properties": {"density": {"bar": "met", "least_change_taken_as_resolved": "12%"}, "Young's modulus": {"bar": "missed, with an error in a change of 21% (23% among films), against a bar of 11% and 64% for predicting no change", "least_change_taken_as_resolved": "26%"}, "refractive index": {"bar": "missed, with an error in a change of 4.1% among films, against a bar of 3.5% and 19% for predicting no change", "least_change_taken_as_resolved": "7%"}, "dielectric constant κ": {"bar": "missed, with an error in a change of 37% (45% among films), against a bar of 15% and 90% for predicting no change", "least_change_taken_as_resolved": "57%"}, "Tauc gap": {"bar": "missed, with an error in a change of 23%, against a bar of 9% and 39% for predicting no change", "least_change_taken_as_resolved": "26%"}, "mean bond length": {"bar": "missed, with an error in a change of 2.7% among films, against a bar of 2% and 22% for predicting no change", "least_change_taken_as_resolved": "4%"}, "mean coordination number": {"bar": "missed, with an error in a change of 13% (15% among films), against a bar of 10% and 69% for predicting no change", "least_change_taken_as_resolved": "17%"}}}, "atoms_in_the_cell": {"Al": 3, "Bi": 13, "O": 64, "Te": 11, "Ti": 9}, "density_g_per_cm3": 6.301, "youngs_modulus_gpa": 57.982, "mean_coordination": 5.083, "mean_bond_length_angstrom": 2.1, "formation_energy_ev_per_atom": -1.948, "bulk_modulus_gpa": 44.322, "shear_modulus_gpa": 22.615, "failures": [], "structure_from_the_learned_potential": {"cubic_cell_side_angstrom": 11.429, "positions_angstrom": {"Al": [[1.628, 10.849, 6.017], [1.931, 9.668, 3.341], [9.346, 4.083, 8.453]], "Bi": [[3.012, 7.985, 10.132], [9.525, 10.667, 5.338], [2.916, 3.351, 6.535], [10.05, 10.845, 1.724], [4.675, 0.007, 5.103], [1.847, 11.413, 0.394], [8.74, 6.485, 6.231], [6.314, 8.61, 7.818], [0.595, 1.534, 3.509], [7.401, 2.932, 6.057], [9.42, 4.355, 3.774], [3.361, 3.676, 10.487], [6.376, 5.326, 9.191]], "O": [[0.757, 2.376, 7.62], [2.043, 0.971, 9.678], [4.896, 0.403, 8.872], [9.238, 9.121, 2.548], [10.701, 5.238, 8.768], [0.924, 9.811, 7.336], [5.274, 1.644, 3.244], [7.632, 4.246, 7.789], [2.94, 0.122, 7.038], [7.958, 7.987, 10.507], [9.456, 0.941, 6.661], [4.07, 4.891, 5.307], [7.659, 8.298, 5.919], [7.441, 10.771, 4.807], [1.178, 7.294, 8.984], [9.756, 3.66, 6.696], [8.481, 5.131, 9.969], [6.004, 5.843, 0.219], [1.863, 5.115, 7.259], [7.288, 1.547, 8.173], [5.291, 10.227, 3.319], [2.496, 7.958, 3.224], [5.275, 2.606, 6.682], [11.336, 1.797, 11.355], [2.779, 2.241, 4.092], [7.882, 2.601, 3.599], [4.841, 8.526, 1.13], [0.832, 9.311, 4.903], [10.89, 0.17, 8.988], [3.008, 10.322, 1.976], [8.941, 2.114, 1.145], [11.424, 7.465, 2.178], [5.488, 7.08, 4.254], [6.214, 3.333, 1.393], [9.921, 6.597, 0.36], [5.365, 7.723, 9.934], [3.594, 9.242, 8.498], [8.378, 0.459, 10.501], [1.324, 9.846, 10.158], [0.469, 0.622, 5.487], [8.469, 4.823, 1.821], [5.325, 9.373, 5.704], [3.64, 3.012, 8.535], [2.966, 5.644, 9.848], [8.416, 10.259, 8.607], [7.436, 7.266, 1.705], [11.114, 3.585, 2.069], [3.655, 10.57, 10.962], [9.833, 2.493, 9.131], [11.378, 3.02, 4.808], [0.587, 10.414, 2.381], [10.039, 9.685, 10.888], [0.63, 6.426, 4.784], [9.913, 0.473, 3.624], [5.765, 3.245, 9.87], [6.754, 9.82, 0.095], [9.307, 6.61, 3.716], [7.817, 7.0, 8.174], [5.333, 6.746, 7.123], [3.149, 1.843, 1.284], [10.48, 7.956, 6.622], [2.743, 10.714, 4.583], [7.597, 4.841, 4.99], [1.186, 3.682, 9.917]], "Te": [[4.209, 6.749, 5.574], [1.322, 6.506, 3.028], [9.46, 6.829, 9.974], [6.651, 8.992, 4.273], [10.259, 3.307, 0.424], [0.865, 7.937, 6.277], [4.812, 10.423, 1.258], [6.671, 5.433, 1.963], [11.183, 9.706, 9.109], [3.899, 2.837, 2.695], [7.186, 1.844, 2.058]], "Ti": [[5.489, 2.093, 8.484], [1.192, 5.45, 8.853], [3.297, 11.038, 8.785], [8.271, 10.062, 10.418], [10.866, 2.225, 6.397], [9.426, 7.369, 2.107], [0.512, 1.943, 9.423], [8.835, 0.838, 8.774], [6.3, 7.917, 0.064]]}}, "structure_relaxed_by_dft": {"cubic_cell_side_angstrom": 11.423, "positions_angstrom": {"Al": [[1.621, 10.816, 5.983], [1.968, 9.657, 3.309], [9.334, 4.081, 8.461]], "Bi": [[3.042, 7.982, 10.141], [9.491, 10.665, 5.348], [2.87, 3.391, 6.505], [10.06, 10.83, 1.708], [4.672, 0.037, 5.066], [1.857, 11.399, 0.385], [8.692, 6.495, 6.241], [6.244, 8.633, 7.82], [0.614, 1.506, 3.52], [7.397, 2.925, 6.058], [9.446, 4.353, 3.799], [3.393, 3.63, 10.492], [6.354, 5.358, 9.182]], "O": [[0.758, 2.388, 7.62], [2.066, 0.994, 9.681], [4.893, 0.374, 8.822], [9.227, 9.084, 2.498], [10.678, 5.252, 8.805], [0.927, 9.789, 7.334], [5.252, 1.67, 3.243], [7.63, 4.256, 7.783], [2.931, 0.087, 7.01], [7.98, 7.991, 10.525], [9.419, 0.943, 6.68], [4.01, 4.95, 5.298], [7.624, 8.33, 5.918], [7.395, 10.786, 4.804], [1.144, 7.287, 9.056], [9.758, 3.659, 6.7], [8.459, 5.142, 9.966], [6.013, 5.817, 0.222], [1.823, 5.148, 7.288], [7.273, 1.574, 8.194], [5.283, 10.226, 3.294], [2.504, 7.936, 3.173], [5.262, 2.62, 6.662], [11.327, 1.756, 11.358], [2.763, 2.344, 4.089], [7.886, 2.62, 3.605], [4.856, 8.526, 1.099], [0.942, 9.275, 4.928], [10.892, 0.188, 8.98], [3.03, 10.279, 1.928], [8.96, 2.097, 1.162], [0.007, 7.407, 2.186], [5.498, 7.079, 4.268], [6.284, 3.309, 1.361], [9.961, 6.579, 0.328], [5.386, 7.695, 9.928], [3.619, 9.218, 8.468], [8.372, 0.459, 10.526], [1.358, 9.872, 10.099], [0.421, 0.589, 5.516], [8.503, 4.834, 1.825], [5.281, 9.367, 5.677], [3.602, 2.984, 8.505], [2.954, 5.636, 9.898], [8.421, 10.27, 8.618], [7.444, 7.221, 1.69], [11.167, 3.52, 2.081], [3.683, 10.545, 10.921], [9.827, 2.497, 9.144], [11.385, 3.014, 4.829], [0.606, 10.396, 2.371], [10.059, 9.697, 10.884], [0.668, 6.431, 4.787], [9.905, 0.471, 3.624], [5.685, 3.236, 9.865], [6.758, 9.813, 0.121], [9.317, 6.611, 3.732], [7.726, 7.005, 8.18], [5.263, 6.767, 7.124], [3.115, 1.842, 1.316], [10.461, 7.974, 6.567], [2.703, 10.822, 4.498], [7.607, 4.842, 4.986], [1.16, 3.676, 9.951]], "Te": [[4.181, 6.802, 5.557], [1.344, 6.479, 3.034], [9.469, 6.808, 9.961], [6.626, 9.0, 4.267], [10.283, 3.272, 0.449], [0.856, 7.912, 6.302], [4.828, 10.417, 1.224], [6.691, 5.398, 1.958], [11.19, 9.724, 9.089], [3.894, 2.86, 2.685], [7.217, 1.834, 2.073]], "Ti": [[5.448, 2.086, 8.458], [1.197, 5.453, 8.905], [3.286, 11.014, 8.768], [8.274, 10.053, 10.429], [10.854, 2.211, 6.404], [9.437, 7.335, 2.103], [0.526, 1.954, 9.426], [8.815, 0.848, 8.794], [6.332, 7.888, 0.081]]}}, "run_times": ["melt and quench on the learned potential PET-MAD-S 1.6 (with VASP's single points, to correct its pressure), 6 runs (97 to 100 atoms): 4,360 to 10,393 s each on 4 vCPUs (AMD EPYC, Intel Xeon).", "r²SCAN+rVV10 relaxation in VASP, 6 runs (97 to 100 atoms): 466 to 2,685 s each on 16 vCPUs (AMD EPYC, Intel Xeon).", "r²SCAN response to a field in VASP, 4 runs (97 to 100 atoms): 857 to 2,543 s each on 16 vCPUs (AMD EPYC, Intel Xeon).", "r²SCAN response to a field in VASP (again, by damped steps, as the Born charges had missed their sum rule), 4 runs (97 to 100 atoms): 1,198 to 2,992 s each on 16 vCPUs (AMD EPYC, Intel Xeon).", "r²SCAN+rVV10 force constants in VASP, 4 runs (97 to 100 atoms): 480 to 796 s each on 16 vCPUs (AMD EPYC, Intel Xeon).", "r²SCAN+rVV10 elastic constants in VASP, 6 runs (97 to 100 atoms): 961 to 1,773 s each on 16 vCPUs (AMD EPYC, Intel Xeon).", "HSE06 levels in VASP, 4 runs (97 to 100 atoms): 285 to 319 s each on 16 vCPUs (AMD EPYC).", "r²SCAN optical spectrum in VASP, 4 runs (97 to 100 atoms): 767 to 1,141 s each on 16 vCPUs (AMD EPYC, Intel Xeon)."]}